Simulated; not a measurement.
{"formula": "Ta2PdS6", "space_group": "C2/m", "property": "point defect", "of": {"defect": "Cl on S's site", "site": ["S", "4i", 0.3397, 0, 0.4592]}, "method": {"name": "r²SCAN+rVV10 supercell at one k-point, searched from several starting structures in PBEsol, corrected for its size, and set against HSE06's band edges", "program": "VASP 6.6.1, with our DFT code for the band edges and the permittivity, and pydefect 0.10.1 for the correction", "known_error": "Twenty donors' levels were 0.15 eV from measured ones on average, but the seven deeper than 0.1 eV were 0.4 off and the worst 1.4; formation energies were 0.5 eV off for Schottky and Frenkel pairs, nearly all in halides, and a like calculation of neutral oxygen vacancies was 0.8 eV off; those tests had no host whose gap r²SCAN closes."}, "notes": ["Cl₂ is taken as no richer than at 1000 K and 1 bar, and all else is at 0 K.", "The values leave out spin–orbit coupling."], "caution": "Some of these results are doubtful; see the notes after them.", "values": {"host_band_gap_eV": 0.3, "stable_charges": [1, 0], "transition_levels": [{"charges": "+1/0", "above_valence_band_eV": 0.29, "below_conduction_band_eV": 0.02, "kind": "shallow donor"}], "formation_energy_with_fermi_level_at_valence_band_top_eV": {"+1": 0.13, "0": 0.42}, "formation_energy_with_fermi_level_in_mid_gap_eV": 0.28, "growth_for_these_energies": {"favours_the_defect": "most", "chemical_potentials_from_elements_at_0_K_eV": {"Cl": -1.48, "S": -0.56}, "in_equilibrium_with": ["solid Ta₂Pd₃S₈ (structure by analogy)", "solid TaCl₅ from the Materials Project", "solid Pd₉Ta₂₀S₅₀ from the Materials Project"]}}, "structure": {"cell": {"a": 11.893, "b": 3.278, "c": 9.992, "beta": 115.71}, "sites": [["Pd", "2a", 0, 0, 0], ["Ta", "4i", 0.3151, 0, 0.7059], ["S", "4i", 0.0128, 0, 0.241], ["S", "4i", 0.2172, 0, 0.1277], ["S", "4i", 0.3397, 0, 0.4592]], "relaxed_in": "r²SCAN+rVV10", "starting_structure": "a measured one from the Crystallography Open Database"}, "ground_state": {"method": "r²SCAN+rVV10", "program": "our DFT code", "energy_above_hull_meV_per_atom": 0, "magnetic_order": "none"}, "notes_on_the_results": {"notes": ["Charges from +1 to −1 were calculated, in a supercell of 54 atoms whose images lie 9.8 Å apart. There, at one mean-value k-point, away from Γ, VASP relaxed twelve defect structures with PBEsol, and then, with r²SCAN+rVV10, the best at each charge that the defect held. A relaxation stops, often at its first step in the second functional, once it is predicted to gain under 4 meV more in the first or 8 meV in the second, and that gain is counted. One that runs out of steps may have up to 50 meV left. The size correction (after Kumagai and Oba) uses a static permittivity of 6 to 62 by axis, from our DFT code's perturbation theory with r²SCAN. That functional gives this crystal next to no gap, so the permittivity is a rough one, from a coarse k-mesh that avoids the points of high symmetry, and with the response to a field in HSE06. Of three sites it is on the one that is lowest at a charge of +1, by 0.30 and 0.37 eV in PBEsol. Its other charges were started only there, and on another site its levels may differ.", "Aligned by the mean electrostatic potential, HSE06's valence-band top lies 0.30 eV below r²SCAN+rVV10's, and its conduction-band bottom 0.09 eV above r²SCAN+rVV10's, whose bands overlap by 0.08 eV with the supercell's settings. Since its bands meet or nearly do, r²SCAN+rVV10's edges needn't be the same states as HSE06's, so whatever rests on them is rough. Unless it is said below, a deep level stays put while those edges move, so its depth changes by that edge's shift.", "The level (+1/0) is shallow: no deeper state of its electron was found by a search that began in PBEsol, and a hydrogen-like model with a calculated band mass of 0.39 free-electron masses binds it by roughly 0.017 eV.", "At a charge of +1, it has 3 Ta at 2.59 to 2.70 Å and 3 S at 2.97 to 3.16 Å, where S had 3 Ta at 2.48 to 2.60 Å and 3 S at 2.98 to 3.07 Å.", "This method can miss carriers that trap themselves on low-spin Co in its oxides, so it may miss one on Pd here, and a shallow level may in truth be deep. At a charge of −1 the extra electrons spread widely from each of the search's usual starting structures that settled in PBEsol, whose conduction band lies too low. A DX centre isn't ruled out.", "With so narrow a gap in r²SCAN the bands are far from parabolic, so the band mass is rough, and so is a shallow level's depth. Only the nearest neighbours are listed, so longer bonds may be left out.", "The remaining notes are on the crystal's structure and ground state.", "The ground state's bands, in r²SCAN+rVV10, touch or overlap only slightly, and that functional can close a real gap."]}, "run_times": {"this_property": ["Our DFT code, r²SCAN single point (9 atoms, 54 k-points): 6 s on 4 vCPUs (AMD EPYC).", "Our DFT code, r²SCAN single point (9 atoms, 525 k-points): 9 s on 16 vCPUs (AMD EPYC).", "Our DFT code, r²SCAN single point with band energies, 3 runs (9 atoms, 288 k-points): from 7 s (bands at 63 k-points) to 29 s (bands at 1,215 k-points) on 16 vCPUs, summing to 50 s.", "Our DFT code, r²SCAN single point with band energies (9 atoms, 288 k-points, bands at 25 k-points): 15 s on 4 vCPUs (AMD EPYC).", "Our DFT code, HSE06 single point with band energies, 3 runs (9 atoms, 108 k-points): from 2.1 min (bands at 6 k-points) to 2.4 min (bands at 11 k-points) on 16 vCPUs (AMD EPYC), summing to 6.8 min.", "Our DFT code, HSE06 single point (9 atoms, 108 k-points): 93 s on 16 vCPUs (AMD EPYC).", "Our DFT code, r²SCAN single point with band energies (9 atoms, 108 k-points, bands at 4 k-points): 9 s on 4 vCPUs (AMD EPYC).", "Our DFT code, r²SCAN DFPT permittivity and Born charges with their ground state, stopped by an error (9 atoms, 54 k-points): 68 s on 16 vCPUs (AMD EPYC).", "Our DFT code, HSE06 DFPT permittivity and Born charges with their ground state (9 atoms, 54 k-points): 29 min on 16 vCPUs (AMD EPYC).", "Our DFT code, r²SCAN DFPT Γ-point phonons with their ground state (9 atoms, 54 k-points): 3.5 min on 16 vCPUs (AMD EPYC).", "pydefect, finite-size charge corrections, 11 runs: 2 to 3 s each on 4 vCPUs (AMD EPYC), summing to 29 s.", "Its runs, timed or not, include those on the perfect crystal, and any on an element, but not those behind its hull of competing phases."]}}